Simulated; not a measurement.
{"formula": "ZrRu3B", "space_group": "Pm-3m", "property": "optical response and colour of a metal", "method": {"name": "r²SCAN", "program": "dft", "known_error": "In our tests on 21 metals, its reflectance near 633 nm missed the measured one by 4 percentage points in the median, but by 19 to 28 in copper, TiN and AuAl₂, and in an earlier test by 38 in VN."}, "notes": ["The spectrum is that of independent particles, without local fields or spin–orbit coupling. The free electrons' damping isn't calculated, but taken as 0.1 eV. The transitions between bands are smeared by 0.1 eV, and their lifetimes, which would smooth peaks and dips, are left out.", "A reflectance is a flat surface's at normal incidence, and the colour is that of its mirror reflection in daylight. They and ε are means over polarisations. The film is free-standing and has that mean ε, and the sunlight is AM1.5G. The sphere is far smaller than the wavelength, and a value for a range is a mean over photon energy.", "The lowest plasmon is taken as the first energy at which ε₁ rises through zero with an ε₂ under 2, or under 5 if that zero is sharp. The strongest peak of energy loss can lie far higher. Over 8 eV ε₁ often grazes zero, so the plasmon can be many eV wide, and another zero could have counted. Its energy hasn't been tested against measurement."], "structure": {"cell": {"a": 4.103}, "sites": [["Zr", "1a", 0, 0, 0], ["Ru", "3c", 0, 0.5, 0.5], ["B", "1b", 0.5, 0.5, 0.5]], "relaxed_in": "r²SCAN", "starting_structure": "a calculated one, made by putting other elements into a structure from the Materials Project or the Crystallography Open Database and relaxing it with the learned potential PET-OMat"}, "values": {"unscreened_plasma_energy_of_free_electrons_eV": 4.57, "lowest_plasmon_eV": 13.88, "interband_onset_eV": null, "reflectance_percent": {"450 nm": 57, "550 nm": 45, "633 nm": 44, "650 nm": 43}, "permittivity_at_633_nm": {"ε1": 17, "ε2": 13}, "interband_ε2": {"0.5 eV": 37, "0.75 eV": 27, "1 eV": 16, "1.25 eV": 12, "1.5 eV": 9.0, "2 eV": 13, "3 eV": 39, "5 eV": 11}, "colour_CIELAB": {"L*": 73, "a*": 3, "b*": -11, "C*": 11}, "sunlight_absorbed_by_an_opaque_piece_percent": 50, "daylight_through_a_10_nm_film_percent": 25, "absorption_of_a_small_sphere_in_water_um2_per_um3": {"400 to 700 nm": 4.7, "700 to 1350 nm": 6.3}, "mean_interband_ε2_from_800_to_2500_nm": 20}, "ground_state": {"method": "r²SCAN", "program": "dft", "energy_above_hull_meV_per_atom": 8, "magnetic_order": "none"}, "notes_on_the_results": {"notes": ["The mean ε₁ first rises through zero at 1.15 eV, but with an ε₂ of 16 that is too damped to count as a plasmon. The lowest zero that is sharp, or has little loss, is the plasmon at 13.88 eV.", "Up to 8 eV, the mean ε₂ of the transitions between bands has local peaks of 46 at 0.6 eV and 41 at 3.3 eV. It is already over 1 at 0.3 eV, the lowest energy that is looked at, so no onset is given. A clear window, in which it stays under 1 just above the plasmon, is looked for only where the plasmon lies under 5 eV.", "Between 0.5 and 5 eV, a small sphere of it in water absorbs with its most prominent peak at 1.28 eV, where its cross-section for each volume is 8.4 μm² per μm³ and ε is 3.1 + 13i. By 5 eV that cross-section has risen further, to 47. The sphere's plasmon needs ε₁ near −3.5 and a small ε₂."]}, "run_times": {"this_property": ["r²SCAN single point with independent-particle optics (5 atoms, 864 k-points, 43 empty bands): 71 s on 4 vCPUs (AMD EPYC)."]}}